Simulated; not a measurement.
{"material": "amorphous SiO₂/largely crystalline HfO₂ with an oxide layer of 50% Ta and 50% Y", "family": "dipole layers between amorphous silica and largely crystalline hafnia", "design": {"dopant": "Y", "codopant": "Ta", "share": 50}, "added_cations_1e14_per_cm2": {"Ta": 3.63, "Y": 3.63}, "method": "Learned potentials made this structure. NEP89 quenched the two films, and PET-MAD relaxed them, and then, with every mass set to 25 u, melted the middle of the stack at 5000 K, held it at 3200 K for 4.5 ps, cooled it to 1400 K in 9 ps and then to 100 K, and relaxed it. r²SCAN at 500 eV (PAW, Γ point, dipole correction) then relaxed it for up to 12 steps, towards 0.12 eV/Å. Atoms tagged 0 stayed where the potentials put them, and those tagged 2 moved as one body. The undoped stacks' and crystalline oxides' values were calculated beforehand in the DFT code, with the same PAW files. A threshold shift is the vacuum step of a blank, which is the same stack with a layer of HfO₂, less this stack's.", "check_against_measurements": "This method missed its check: for six elements, differences between mean shifts were 0.32 V off, where 0.25 was allowed and predicting no change gives 0.44. That supports a large change's direction, and not its size. The other quantities are unchecked. Measured with Y alone, in other stacks: −0.14 V for 0.1 nm of its oxide, and −0.22 V for 0.7 nm (Zheng et al., IEEE Transactions on Electron Devices, 2022).", "limits": "There is no silicon channel, gate metal or fixed charge, and the layer was put at the interface by hand. The potentials have no explicit long-range electrostatics. PET-MAD's energies favour large dipoles more than r²SCAN's do, so it probably exaggerates differences between layers. The slab's free faces can set its gap. The melt's height is fixed by an assumed volume for each oxide, which the added thickness mostly repeats.", "note": "This is one small glass. Its step scatters from glass to glass by 0.6 to 1.2 V, depending on the layer, so only the mean of many is a prediction. A state's shares are as the DFT code divides it among the atoms, and another division would give other shares.", "zero_of_the_shifts": "The blank only adds HfO₂ to HfO₂, which should shift nothing, yet its vacuum step lies 0.26 ± 0.05 V from that of the stack with no layer, for an unknown cause. So the zero of these shifts is unsure by about that much, and those from the blank were mostly more negative than the measured ones. This layer's mean shift is negative from the blank and positive from the stack with no layer, so the calculation doesn't show which way it moves a threshold.", "threshold_shift_of_all_cells_V": {"mean": -0.255, "standard_error": 0.076, "cells": 125, "mean_from_the_stack_with_no_layer": 0.014}, "r2SCAN": {"vacuum_step_hafnia_less_silica_eV": -1.058, "slab_gap_eV": 3.62, "highest_filled_state_shares": {"O": 0.95, "Si": 0.0, "Hf": 0.04, "Ta": 0.0, "Y": 0.0}, "lowest_empty_state_shares": {"O": 0.37, "Si": 0.04, "Hf": 0.02, "Ta": 0.57, "Y": 0.01}, "threshold_shift_V": -0.719, "largest_force_left_eV_per_angstrom": 0.114, "dopants": {"Ta": {"effective_coordination_number": 4.52, "oxygen_bond_angstrom": 1.902, "share_of_its_oxygens_on_Si": 0.4, "share_of_its_oxygens_on_Hf": 0.55}, "Y": {"effective_coordination_number": 5.33, "oxygen_bond_angstrom": 2.27, "share_of_its_oxygens_on_Si": 0.38, "share_of_its_oxygens_on_Hf": 0.62}}, "Si_O_Si_bridges": 41, "oxygens_on_one_Si": 14, "O_O_bonds": 0}, "structure_from_the_learned_potentials": {"cell_angstrom": [10.5, 10.5, 30.0], "elements": "O O Si O Si Si Si O O O O Si O O O O O O O Si O Si O Si O Si Si O O Si O Si O O O O O Si O O Si O Si Si O O Si O O O O Si Si O O O Si O Si O O O O O O O O Si O Si Si O O O O O Hf O O Hf Hf Hf O O Hf O O O O O Hf O O Hf Hf Hf Hf O O O O O Hf O Hf O O O Hf O O O O O O O Hf Hf Hf Hf Hf O Hf Hf O O O O O O Hf O O Hf O O O Hf O O Hf O O O O O O O O Ta O Y Y O O O O O O O Ta Ta O Y O Y O Ta", "tags": "101011100100100101101010100100100100001110111010000001001110011101100010112121111111211222211212121111211221211222221111112121111111211112211111111111111111111111111111", "positions_angstrom": [[3.544, 1.334, 10.095], [4.858, 1.587, 7.718], [4.985, 6.82, 9.659], [4.294, 5.002, 6.796], [0.669, 3.969, 11.193], [2.365, 1.482, 11.188], [5.035, 4.98, 12.274], [9.667, 4.363, 6.201], [8.791, 8.791, 8.344], [1.744, 5.19, 11.27], [9.619, 6.216, 7.864], [8.195, 3.984, 6.822], [4.681, 5.67, 10.798], [8.882, 0.385, 5.25], [7.023, 5.058, 6.465], [10.154, 4.399, 10.055], [2.601, 3.229, 5.985], [1.704, 0.007, 11.433], [7.999, 3.232, 11.043], [2.325, 1.642, 6.086], [1.353, 5.706, 13.878], [7.65, 1.052, 6.095], [6.024, 1.088, 14.561], [9.894, 7.629, 8.6], [6.006, 8.614, 13.143], [5.708, 5.776, 7.053], [1.197, 8.036, 6.325], [1.626, 10.34, 18.253], [0.794, 8.129, 7.922], [0.125, 5.529, 6.77], [5.441, 8.145, 10.531], [8.999, 10.402, 8.35], [2.305, 1.253, 7.689], [5.999, 6.037, 13.061], [0.942, 1.291, 5.343], [7.701, 0.554, 7.647], [5.988, 5.991, 8.641], [3.509, 1.893, 8.595], [6.672, 10.414, 11.349], [8.287, 8.476, 11.41], [2.299, 5.905, 12.605], [0.524, 9.231, 5.472], [5.566, 9.249, 11.717], [9.872, 10.497, 14.032], [0.095, 3.74, 12.712], [8.339, 3.732, 8.418], [5.822, 7.289, 14.054], [3.242, 3.494, 8.605], [4.696, 9.592, 7.161], [5.389, 7.23, 6.392], [7.774, 2.646, 6.042], [4.857, 0.524, 6.46], [4.173, 8.086, 7.069], [8.087, 5.848, 10.432], [3.883, 7.493, 8.563], [3.593, 0.827, 5.477], [8.536, 4.271, 9.97], [6.854, 7.33, 15.269], [8.978, 7.018, 11.145], [1.544, 5.079, 7.43], [6.196, 0.616, 5.562], [8.915, 0.346, 12.668], [2.891, 2.019, 12.639], [10.198, 7.414, 10.157], [0.556, 6.672, 5.704], [9.005, 0.21, 9.975], [2.534, 7.51, 12.314], [10.387, 0.167, 5.829], [2.803, 8.039, 6.208], [2.924, 4.26, 7.2], [8.289, 10.102, 11.311], [10.269, 0.291, 7.44], [5.887, 4.372, 18.919], [8.511, 0.867, 21.926], [6.147, 4.484, 22.927], [3.031, 9.891, 14.376], [1.873, 6.23, 23.904], [5.14, 6.15, 21.265], [4.195, 9.201, 17.194], [1.634, 6.017, 20.182], [8.142, 8.364, 16.318], [5.816, 9.51, 18.796], [3.167, 1.889, 15.276], [8.527, 8.026, 21.876], [9.558, 0.982, 23.682], [5.144, 2.694, 21.22], [0.596, 4.323, 20.777], [6.146, 0.984, 22.934], [8.344, 2.731, 24.028], [3.202, 7.982, 23.865], [7.035, 6.236, 22.309], [2.978, 1.041, 20.311], [10.23, 2.71, 19.029], [1.873, 9.728, 23.907], [3.987, 8.037, 21.8], [7.036, 2.733, 22.309], [4.689, 2.867, 19.071], [8.342, 6.226, 24.024], [7.956, 2.784, 20.409], [9.187, 4.908, 17.942], [6.792, 9.907, 16.889], [2.646, 9.751, 22.052], [9.56, 4.482, 23.669], [3.267, 4.327, 20.155], [9.079, 1.064, 19.912], [3.198, 0.98, 23.855], [0.121, 2.724, 22.965], [1.794, 7.363, 16.414], [7.036, 9.734, 22.312], [8.538, 4.604, 21.969], [2.738, 6.141, 22.046], [8.341, 9.728, 24.034], [0.12, 6.229, 22.968], [0.12, 9.728, 22.977], [6.145, 7.984, 22.936], [0.833, 4.477, 24.741], [4.115, 4.458, 22.054], [4.075, 0.96, 22.037], [0.141, 6.235, 17.147], [9.216, 4.479, 19.981], [4.194, 0.998, 13.864], [7.067, 7.758, 18.272], [9.558, 7.982, 23.677], [8.751, 7.97, 19.709], [3.2, 4.484, 23.853], [4.817, 8.057, 19.729], [7.393, 9.783, 20.105], [5.075, 9.778, 21.507], [8.054, 2.388, 15.456], [1.576, 5.542, 18.303], [5.774, 6.307, 19.174], [7.569, 6.187, 20.254], [0.832, 0.982, 24.751], [1.676, 2.688, 20.056], [2.225, 7.977, 20.337], [10.151, 6.516, 19.96], [2.8, 2.647, 18.283], [1.872, 2.729, 23.902], [0.831, 7.976, 24.749], [9.557, 7.874, 17.725], [1.485, 9.933, 20.132], [8.194, 1.394, 17.918], [0.474, 1.154, 20.749], [2.668, 2.783, 22.074], [9.609, 6.557, 12.541], [0.21, 4.364, 15.663], [8.298, 4.533, 13.965], [0.144, 1.331, 14.541], [8.951, 9.788, 15.157], [9.831, 5.481, 14.083], [9.952, 9.589, 19.849], [1.532, 3.042, 14.291], [9.54, 2.979, 16.949], [4.458, 6.364, 17.546], [4.173, 10.024, 12.132], [5.051, 0.807, 18.854], [0.469, 9.36, 13.501], [9.501, 6.79, 15.411], [4.321, 7.311, 14.725], [3.597, 5.05, 13.057], [6.854, 1.334, 16.434], [2.208, 9.289, 12.8], [5.58, 3.492, 12.501], [7.534, 2.724, 13.063], [5.485, 2.382, 17.053], [3.198, 0.75, 17.254], [1.294, 2.554, 10.688], [3.618, 7.568, 16.47]]}, "structure_after_r2SCAN": {"cell_angstrom": [10.5, 10.5, 30.0], "elements": "O O Si O Si Si Si O O O O Si O O O O O O O Si O Si O Si O Si Si O O Si O Si O O O O O Si O O Si O Si Si O O Si O O O O Si Si O O O Si O Si O O O O O O O O Si O Si Si O O O O O Hf O O Hf Hf Hf O O Hf O O O O O Hf O O Hf Hf Hf Hf O O O O O Hf O Hf O O O Hf O O O O O O O Hf Hf Hf Hf Hf O Hf Hf O O O O O O Hf O O Hf O O O Hf O O Hf O O O O O O O O Ta O Y Y O O O O O O O Ta Ta O Y O Y O Ta", "tags": "101011100100100101101010100100100100001110111010000001001110011101100010112121111111211222211212121111211221211222221111112121111111211112211111111111111111111111111111", "positions_angstrom": [[3.491, 1.32, 10.077], [4.858, 1.587, 7.718], [4.966, 6.775, 9.647], [4.294, 5.002, 6.796], [0.61, 3.884, 11.092], [2.183, 1.405, 11.033], [4.913, 4.742, 12.174], [9.667, 4.363, 6.201], [8.791, 8.791, 8.344], [1.71, 5.096, 11.14], [9.619, 6.216, 7.864], [8.195, 3.984, 6.822], [4.62, 5.568, 10.74], [8.882, 0.385, 5.25], [7.023, 5.058, 6.465], [10.03, 4.426, 10.083], [2.601, 3.229, 5.985], [1.692, -0.125, 11.288], [7.762, 3.352, 10.995], [2.325, 1.642, 6.086], [1.308, 5.626, 13.73], [7.65, 1.052, 6.095], [6.109, 0.911, 14.246], [9.894, 7.629, 8.6], [6.016, 8.373, 13.002], [5.708, 5.776, 7.053], [1.197, 8.036, 6.325], [1.666, 10.118, 17.822], [0.794, 8.129, 7.922], [0.125, 5.529, 6.77], [5.493, 8.089, 10.466], [8.999, 10.402, 8.35], [2.305, 1.253, 7.689], [5.928, 5.722, 12.965], [0.942, 1.291, 5.343], [7.701, 0.554, 7.647], [5.988, 5.991, 8.641], [3.509, 1.893, 8.595], [6.742, 10.366, 11.379], [8.382, 8.488, 11.447], [2.246, 5.862, 12.464], [0.524, 9.231, 5.472], [5.622, 9.179, 11.665], [9.981, 10.502, 14.023], [0.091, 3.61, 12.617], [8.339, 3.732, 8.418], [5.781, 7.043, 13.89], [3.242, 3.494, 8.605], [4.696, 9.592, 7.161], [5.389, 7.23, 6.392], [7.774, 2.646, 6.042], [4.857, 0.524, 6.46], [4.173, 8.086, 7.069], [8.024, 5.939, 10.337], [3.883, 7.493, 8.563], [3.593, 0.827, 5.477], [8.423, 4.341, 9.946], [6.83, 7.039, 15.076], [8.984, 7.012, 11.106], [1.544, 5.079, 7.43], [6.196, 0.616, 5.562], [9.039, 0.396, 12.63], [2.646, 1.992, 12.46], [10.224, 7.402, 10.145], [0.556, 6.672, 5.704], [9.027, 0.225, 9.967], [2.554, 7.46, 12.243], [10.387, 0.167, 5.829], [2.803, 8.039, 6.208], [2.924, 4.26, 7.2], [8.369, 10.097, 11.323], [10.269, 0.291, 7.44], [5.975, 4.035, 18.615], [8.6, 0.514, 21.516], [6.239, 4.142, 22.502], [3.132, 10.09, 14.23], [1.964, 5.888, 23.478], [5.24, 5.794, 20.859], [4.165, 8.851, 16.966], [1.757, 5.638, 19.744], [8.156, 8.141, 16.028], [5.823, 9.198, 18.475], [3.419, 2.065, 14.963], [8.626, 7.68, 21.464], [9.65, 0.639, 23.256], [5.237, 2.345, 20.804], [0.672, 4.001, 20.371], [6.238, 0.641, 22.509], [8.436, 2.389, 23.603], [3.294, 7.64, 23.44], [7.127, 5.894, 21.883], [3.085, 0.718, 19.884], [10.325, 2.353, 18.651], [1.965, 9.385, 23.482], [4.076, 7.694, 21.373], [7.128, 2.39, 21.884], [4.741, 2.533, 18.629], [8.434, 5.883, 23.599], [8.052, 2.419, 20.012], [9.178, 4.509, 17.578], [6.734, 9.63, 16.55], [2.766, 9.4, 21.624], [9.651, 4.14, 23.243], [3.339, 3.979, 19.734], [9.2, 0.693, 19.528], [3.29, 0.637, 23.429], [0.213, 2.381, 22.54], [1.744, 7.12, 16.234], [7.128, 9.391, 21.887], [8.616, 4.267, 21.548], [2.842, 5.809, 21.621], [8.433, 9.385, 23.609], [0.212, 5.887, 22.543], [0.212, 9.385, 22.552], [6.237, 7.641, 22.51], [0.925, 4.134, 24.316], [4.213, 4.108, 21.636], [4.168, 0.627, 21.612], [0.096, 5.955, 17.017], [9.289, 4.088, 19.564], [4.346, 1.288, 13.461], [7.095, 7.48, 17.905], [9.65, 7.64, 23.252], [8.804, 7.672, 19.319], [3.292, 4.141, 23.428], [4.863, 7.672, 19.35], [7.503, 9.455, 19.698], [5.19, 9.459, 20.991], [8.142, 2.087, 15.151], [1.668, 5.103, 17.882], [5.865, 5.958, 18.776], [7.683, 5.872, 19.845], [0.924, 0.64, 24.325], [1.757, 2.343, 19.629], [2.285, 7.629, 19.879], [10.282, 6.185, 19.316], [2.856, 2.288, 17.834], [1.964, 2.386, 23.476], [0.923, 7.634, 24.324], [9.569, 7.733, 17.408], [1.594, 9.604, 19.686], [8.305, 1.035, 17.565], [0.591, 0.809, 20.372], [2.768, 2.438, 21.656], [9.563, 6.427, 12.46], [0.216, 4.224, 15.452], [8.219, 4.349, 13.849], [0.248, 1.302, 14.656], [8.982, 9.706, 15.012], [9.772, 5.269, 13.944], [10.075, 9.242, 19.521], [1.744, 3.207, 14.162], [9.732, 2.543, 16.536], [4.46, 5.965, 17.234], [4.246, 9.996, 12.015], [5.112, 0.51, 18.367], [0.601, 9.409, 13.48], [9.461, 6.582, 15.25], [4.257, 7.13, 14.501], [3.473, 4.868, 12.941], [6.928, 1.048, 16.144], [2.325, 9.295, 12.734], [5.315, 3.163, 12.471], [7.528, 2.537, 12.962], [5.625, 2.207, 16.695], [3.218, 0.421, 16.684], [1.114, 2.456, 10.461], [3.567, 7.231, 16.272]]}, "run_times": ["melt and quench of 2 cells with the learned potential PET-MAD, 64 runs (168 atoms): 2,266 to 6,217 s each on 4 vCPUs (AMD EPYC, Intel Xeon).", "r²SCAN relaxation, 128 runs (168 atoms): 132 to 744 s each on 16 vCPUs (AMD EPYC, Intel Xeon).", "HSE06 single point, 4 runs (168 atoms): 416 to 631 s each on 16 vCPUs (AMD EPYC)."]}